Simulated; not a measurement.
{"formula": "ZrW2O8", "space_group": "P2_13", "property": "surface energy and band edges", "of": {"face": "(1 0 0)", "termination": "2 O, with O at 0.22 Å and W at 1.21 Å beneath it as cut"}, "method": {"name": "r²SCAN on a slab", "program": "dft"}, "notes": ["The cut isn't flat, but goes round some atoms.", "The cut breaks 4.7 Zr–O (2.05 to 2.11 Å) bonds per nm², for the two new faces together.", "The slab is bare and stoichiometric. A learned potential (PET-OMat) chose its cut and starting positions, from which r²SCAN relaxed it.", "The values leave out spin–orbit coupling.", "The remaining notes are on the crystal's structure and ground state.", "In a wide-gap oxide of Ti, V, Nb, Ta, Mo or W, the gap in r²SCAN is typically 0 to 15% below the measured edge of absorption, by our tests."], "caution": "Some of these results are doubtful; see the notes after them.", "structure": {"cell": {"a": 9.21}, "sites": [["Zr", "4a", 0.2516, 0.2516, 0.2516], ["W", "4a", 0.5914, 0.5914, 0.5914], ["W", "4a", 0.8497, 0.8497, 0.8497], ["O", "4a", 0.484, 0.484, 0.484], ["O", "4a", 0.7409, 0.7409, 0.7409], ["O", "12b", 0.036, 0.8064, 0.8166], ["O", "12b", 0.0442, 0.3036, 0.188]], "relaxed_in": "r²SCAN", "starting_structure": "a measured one from the Crystallography Open Database", "slab": {"atoms": 88, "thickness_A": 18.4, "surface_cell": {"a": 9.21, "b": 9.21, "gamma": 90.0}}}, "values": {"surface_energy_J_per_m2": null, "ionisation_energy_eV": null, "electron_affinity_eV": null}, "ground_state": {"method": "r²SCAN", "program": "dft", "energy_above_hull_meV_per_atom": 47, "magnetic_order": "none"}, "notes_on_the_results": {"notes": ["More than 3.5 Å below the face, neighbouring atoms move 0.5 Å against each other as the slab relaxes, so it may no longer be a piece of this crystal. So its figures are unreliable, and none is given as a value.", "The remaining notes are on the crystal's structure and ground state.", "Another structure of this formula, one built by analogy with a form of ZrMo₂O₈, in space group C2/m, lies 5 meV per atom below the crystal."], "on_the_method": {"known_error": "None applies, since it gives no value."}}, "run_times": {"this_property": ["The learned potential PET-OMat, first guess at the structure, which DFT may not use (44 atoms): 10 s on 4 vCPUs (Intel Xeon).", "The learned potential PET-OMat, screening and relaxations of candidate slabs, 4 runs: from 4.2 min (at most 128 atoms, 1 face) to 13 min (at most 200 atoms, 5 faces) on 16 vCPUs (AMD EPYC), summing to 27 min.", "r²SCAN relaxation in a fixed cell, 5 runs (4 k-points, cell with vacuum): from 59 s (88 atoms, 9 steps) to 3.9 min (132 atoms, 12 steps) on 16 vCPUs (AMD EPYC), summing to 9.4 min.", "r²SCAN single point, 6 runs (cell with vacuum): from 25 s (88 atoms, 4 k-points) to 99 s (132 atoms, 6 k-points) on 16 vCPUs (AMD EPYC), summing to 5.4 min.", "r²SCAN single point, 3 runs (44 atoms): from 28 s (3×3×3 k-mesh) to 61 s (20 k-points) on 4 vCPUs, summing to 2.3 min.", "r²SCAN single point with band energies, 2 runs (132 atoms, cell with vacuum): 1.8 min (4 k-points, bands at 6 k-points) and 3.7 min (6 k-points, bands at 12 k-points) on 16 vCPUs (AMD EPYC).", "r²SCAN single point with band energies, 2 runs (44 atoms, bands at 1 k-point): 14 s (2×2×2 k-mesh) and 22 s (3×3×3 k-mesh) on 4 vCPUs (AMD EPYC).", "HSE06 single point with band energies (44 atoms, 2×2×2 k-mesh, bands at 1 k-point): 2.1 min on 16 vCPUs (Intel Xeon).", "Together these used 13 vCPU-hours.", "These runs were for 3 cuts of its faces together."]}}